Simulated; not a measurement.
{"formula": "Li2MgSnS4", "space_group": "I-4", "property": "relaxed structure and formation energy", "method": {"name": "r²SCAN", "program": "dft", "known_error": "On compounds other than oxides and halides in our tests, it missed measured formation enthalpies by 0.06 eV per atom and volumes by 1.6% on average. Its competing phases and elements may have used any of our builds. Put on one zero, their energies agreed within 0.13 meV per atom in nine of ten, but about one magnetic run in fifty ended in another state."}, "notes": ["A learned potential took the relaxation's first steps, and DFT finished it. No distortion of lower symmetry was looked for, except any that an order of spins or orbitals brings, so the crystal may be unstable against one.", "The values with spin–orbit coupling rest on a further run, with no atom moved. All the others leave it out.", "The hull is built from a list of measured and predicted phases of these elements, in the same method. Most of those were relaxed by a learned potential and then loosely by DFT, which in a few left the potential's cell as it was.", "A label such as Li1 counts that element's sites, in the structure's order.", "The formation energy is relative to bcc Li, hcp Mg, grey Sn and orthorhombic S₈.", "The gap in r²SCAN is typically 20 to 30% too narrow, by our tests."], "caution": "Some of these results are doubtful; see the notes after them.", "values": {"formation_energy_eV_per_atom": -1.218, "energy_above_hull_meV_per_atom": 0, "cohesive_energy_eV_per_atom": 3.71, "band_gap_eV": 3.01, "gap_is_direct": true, "least_direct_gap_eV": 3.01, "density_g_per_cm3": 2.66, "volume_Å3_per_atom": 22.28, "magnetic_order": "none", "formation_energy_with_spin_orbit_eV_per_atom": -1.217, "band_gap_with_spin_orbit_eV": 2.99, "least_direct_gap_with_spin_orbit_eV": 2.99, "dimensions_of_bonding": 3, "is_polar": false, "nearest_neighbours_Å": {"Sn–S": 2.41, "Li–S": 2.43, "Mg–S": 2.45}, "neighbours": {"Li1": "4 S at 2.43 Å [LiS₄ tetrahedron]", "Li2": "4 S at 2.47 Å [LiS₄ tetrahedron]", "Mg": "4 S at 2.45 Å [MgS₄ tetrahedron]", "Sn": "4 S at 2.41 Å [SnS₄ tetrahedron]", "S": "1 Sn at 2.41 Å, 2 Li at 2.43 and 2.47 Å and 1 Mg at 2.45 Å"}, "shortest_distances_of_other_pairs_Å": {"Li–Li": 3.96, "Li–Mg": 3.96, "Li–Sn": 3.96, "Mg–Sn": 3.96}, "lowest_mixture_of_other_formulas": [{"formula": "Li2SnS3", "space_group": "Cc", "share_of_atoms": 0.75, "formation_energy_eV_per_atom": -1.052, "structure_is_by_analogy": true}, {"formula": "MgS", "space_group": "Fm-3m", "share_of_atoms": 0.25, "formation_energy_eV_per_atom": -1.677, "structure_is_from": "the Materials Project"}], "energy_above_that_mixture_meV_per_atom": -10}, "structure": {"cell": {"a": 5.679, "c": 11.053}, "sites": [["Li", "2a", 0, 0, 0], ["Li", "2c", 0, 0.5, 0.25], ["Mg", "2b", 0, 0, 0.5], ["Sn", "2d", 0, 0.5, 0.75], ["S", "8g", 0.2439, 0.2535, 0.8751]], "relaxed_in": "r²SCAN", "before_relaxation": {"source": "a calculated one, made by putting other elements into a structure from the Materials Project or the Crystallography Open Database and relaxing it with the learned potential PET-OMat", "space_group": "I-4", "cell": {"a": 5.713, "c": 11.131}, "sites": [["Li", "2a", 0, 0, 0], ["Li", "2c", 0, 0.5, 0.25], ["Mg", "2b", 0, 0, 0.5], ["Sn", "2d", 0, 0.5, 0.75], ["S", "8g", 0.2445, 0.2525, 0.875]]}}, "notes_on_the_results": {"notes": ["Through its 4 S, each Li shares corners with 4 Li (Li–S–Li 108°), 4 Mg and 4 Sn. Through its 4 S, Mg shares corners with 8 Li and 4 Sn. Through its 4 S, Sn shares corners with 8 Li and 4 Mg.", "The Li₂SnS₃ in the mixture lies 8 meV per atom below a measured form, which is in space group C2/c (COD 4002128).", "Another structure of this formula, one from Alexandria in space group Pmn2_1, lies 2 meV per atom below the crystal, which counts as a tie, and has nearly the same volume.", "No moments survive from a start with parallel spins.", "The band gap is direct, at Γ."]}, "run_times": {"relaxation_and_ground_state": ["The learned potential PET-MAD, first guess at the structure, which DFT may not use (8 atoms): 18 s on 4 vCPUs (AMD EPYC).", "r²SCAN single point, 2 runs (8 atoms): 8 s (245 k-points) and 15 s (4×4×4 k-mesh, spin-polarised) on 4 vCPUs (Intel Xeon).", "r²SCAN relaxation (8 atoms, 4×4×4 k-mesh, 4 steps): 7 s on 4 vCPUs (Intel Xeon Platinum 8488C).", "r²SCAN single point with band energies, 2 runs (8 atoms, 4×4×4 k-mesh): 5 s (bands at 3 k-points) and 17 s (bands at 62 k-points) on 4 vCPUs (Intel Xeon).", "r²SCAN single point (8 atoms, 32 k-points): 16 s on 4 vCPUs (AMD EPYC 7R43).", "r²SCAN+SOC single point with band energies (8 atoms, 32 k-points, bands at 8 k-points): 6 s on 16 vCPUs (AMD EPYC).", "Together these used 7.3 vCPU-minutes."]}}